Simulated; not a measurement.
{"material": "Cu₉Al₄ with Sn on 6 of 16 Al sites", "family": "alloyed compounds of solder joints and wire bonds", "design": {"compound": "Cu9Al4", "pad_additive": "none", "pad_percent": 50, "solder_additive": "Sn", "solder_percent": 40}, "formula": "Cu18Al5Sn3", "started_from": "a structure of the plain compound from a list of calculated crystals, which a learned potential may have relaxed", "space_group_of_that_start": "P-43m", "method": "r²SCAN, at 0 K, with the cell and atoms relaxed and without spin–orbit coupling", "check_against_measurements": {"summary": "For plain compounds the change of volume passed its check against diffraction, where differences between two missed by 1.6 percentage points (root mean square, 106 crystals), or 2.1 for those of Fe and Co (19). So did an additive's effect on it in alloys without Fe or Co, missing by 0.8 in 10 series. The heat was compared with calorimetry on 52 crystals, and on 11 additions, whose effects it missed by 3.7 kJ for each mole of atoms, against a bar of 2.5, and the energy above rivals is unchecked.", "properties": {"change of volume": {"bar": "missed, with an error in an additive's effect of 1.01 percentage points in alloys with Fe or Co, the only ones that missed, against a bar of 1 and 1.7 for predicting no change", "least_change_taken_as_resolved": "2.2 percentage points"}, "heat of reaction": {"bar": "missed, with an error in a change of 11 kJ for each mole of atoms, against a bar of 8 and 27 for predicting no change", "least_change_taken_as_resolved": "11.1 kJ/mol of atoms"}}}, "warnings": "The compound is in the lowest of the ordered structures that were tried, which isn't always the one that is known, and it may form only when hot or under pressure. Most measured compounds of Cu, Ni, Fe and Co give out more heat than is calculated, so a positive heat needn't mean that one doesn't form. The rivals are the elements and a list of binary compounds, calculated in the same way, with no solid solutions or ternary compounds. Phonons aren't tested.", "volume_change_on_forming_from_the_solid_elements_percent": -6.33, "heat_of_formation_kJ_per_mole_of_atoms": -10.99, "energy_above_its_rivals_kJ_per_mole_of_atoms": 5.15, "rivals_lowest_mixture_by_shares_of_the_atoms": {"Cu3Al": 0.769, "CuSn": 0.231}, "largest_move_of_an_atom_on_relaxing_angstrom": 0.34, "largest_strain_of_the_cells_shape_percent": 0.6, "passes_the_test_of_stability": false, "test_of_stability": "On relaxing, no atom moves by over 0.6 Å and the cell's shape strains by at most 12%. The crystal also lies at most 5 kJ for each mole of atoms above its rivals, or, if the compound without additives already lies above its own rivals, at most 5 kJ more than that.", "volume_cubic_angstrom_per_atom": 13.265, "density_g_per_cm3": 7.872, "structure_before_relaxing": {"cell_angstrom": [[6.2487, -6.2487, 0.0], [6.2487, 6.2487, 0.0], [0.0, 0.0, 8.837]], "symbols": ["Al", "Al", "Al", "Al", "Al", "Al", "Sn", "Sn", "Al", "Al", "Al", "Sn", "Sn", "Al", "Sn", "Sn", "Cu", "Cu", "Cu", "Cu", "Cu", "Cu", "Cu", "Cu", "Cu", "Cu", "Cu", "Cu", "Cu", "Cu", "Cu", "Cu", "Cu", "Cu", "Cu", "Cu", "Cu", "Cu", "Cu", "Cu", "Cu", "Cu", "Cu", "Cu", "Cu", "Cu", "Cu", "Cu", "Cu", "Cu", "Cu", "Cu"], "fractional_positions": [[0.87496, 0.12504, 0.12504], [0.87496, 0.87496, 0.87496], [0.12504, 0.87496, 0.12504], [0.12504, 0.12504, 0.87496], [0.53214, 0.811, 0.189], [0.189, 0.46786, 0.189], [0.46786, 0.811, 0.811], [0.189, 0.53214, 0.811], [0.189, 0.189, 0.46786], [0.811, 0.811, 0.46786], [0.811, 0.53214, 0.189], [0.811, 0.46786, 0.811], [0.53214, 0.189, 0.811], [0.46786, 0.189, 0.189], [0.189, 0.811, 0.53214], [0.811, 0.189, 0.53214], [0.32449, 0.32449, 0.67551], [-0.0, 0.64387, 0.0], [0.0, 0.0, 0.35613], [0.0, 0.0, 0.64387], [0.35613, 0.0, 0.0], [0.64387, 0.0, 0.0], [0.5, 0.85351, 0.5], [0.5, 0.14649, 0.5], [0.5, 0.5, 0.85351], [0.5, 0.5, 0.14649], [-0.0, 0.35613, 0.0], [0.14649, 0.5, 0.5], [0.68094, 0.31906, 0.02731], [0.97269, 0.68094, 0.68094], [0.02731, 0.68094, 0.31906], [0.31906, 0.97269, 0.31906], [0.31906, 0.02731, 0.68094], [0.31906, 0.31906, 0.97269], [0.68094, 0.68094, 0.97269], [0.68094, 0.02731, 0.31906], [0.97269, 0.31906, 0.31906], [0.68094, 0.97269, 0.68094], [0.02731, 0.31906, 0.68094], [0.31906, 0.68094, 0.02731], [0.32449, 0.67551, 0.32449], [0.67551, 0.67551, 0.67551], [0.67551, 0.32449, 0.32449], [0.83104, 0.83104, 0.16896], [0.83104, 0.16896, 0.83104], [0.16896, 0.16896, 0.16896], [0.16896, 0.83104, 0.83104], [0.60589, 0.60589, 0.39411], [0.60589, 0.39411, 0.60589], [0.39411, 0.39411, 0.39411], [0.39411, 0.60589, 0.60589], [0.85351, 0.5, 0.5]]}, "structure_after_relaxing": {"cell_angstrom": [[6.2481, -6.2126, 0.0], [6.2481, 6.2126, 0.0], [0.0, 0.0, 8.8849]], "symbols": ["Al", "Al", "Al", "Al", "Al", "Al", "Sn", "Sn", "Al", "Al", "Al", "Sn", "Sn", "Al", "Sn", "Sn", "Cu", "Cu", "Cu", "Cu", "Cu", "Cu", "Cu", "Cu", "Cu", "Cu", "Cu", "Cu", "Cu", "Cu", "Cu", "Cu", "Cu", "Cu", "Cu", "Cu", "Cu", "Cu", "Cu", "Cu", "Cu", "Cu", "Cu", "Cu", "Cu", "Cu", "Cu", "Cu", "Cu", "Cu", "Cu", "Cu"], "fractional_positions": [[0.87878, 0.12122, 0.1319], [0.8859, 0.8859, 0.89966], [0.12122, 0.87878, 0.1319], [0.1141, 0.1141, 0.89966], [0.54088, 0.79819, 0.19243], [0.20181, 0.45912, 0.19243], [0.46586, 0.81775, 0.80826], [0.18225, 0.53414, 0.80826], [0.19881, 0.19881, 0.44898], [0.80119, 0.80119, 0.44898], [0.79819, 0.54088, 0.19243], [0.81775, 0.46586, 0.80826], [0.53414, 0.18225, 0.80826], [0.45912, 0.20181, 0.19243], [0.18636, 0.81364, 0.52441], [0.81364, 0.18636, 0.52441], [0.33151, 0.33151, 0.65913], [-0.0004, 0.64675, 0.01713], [-0.0, 0.0, 0.35691], [-0.0, 0.0, 0.6589], [0.35325, 0.0004, 0.01713], [0.64675, -0.0004, 0.01713], [0.51097, 0.8563, 0.49136], [0.48903, 0.1437, 0.49136], [0.5, 0.5, 0.85563], [0.5, 0.5, 0.14053], [0.0004, 0.35325, 0.01713], [0.1437, 0.48903, 0.49136], [0.68659, 0.31341, 0.03972], [0.9494, 0.71156, 0.68256], [0.0265, 0.66692, 0.307], [0.33308, 0.9735, 0.307], [0.28844, 0.0506, 0.68256], [0.31276, 0.31276, 0.97215], [0.68724, 0.68724, 0.97215], [0.66692, 0.0265, 0.307], [0.9735, 0.33308, 0.307], [0.71156, 0.9494, 0.68256], [0.0506, 0.28844, 0.68256], [0.31341, 0.68659, 0.03972], [0.32832, 0.67168, 0.31835], [0.66849, 0.66849, 0.65913], [0.67168, 0.32832, 0.31835], [0.83416, 0.83416, 0.1721], [0.83756, 0.16244, 0.84501], [0.16584, 0.16584, 0.1721], [0.16244, 0.83756, 0.84501], [0.60028, 0.60028, 0.39151], [0.60168, 0.39832, 0.59364], [0.39972, 0.39972, 0.39151], [0.39832, 0.60168, 0.59364], [0.8563, 0.51097, 0.49136]]}, "additives_sites": "One ordered arrangement, the lowest that the learned potential PET-MAD found on relaxing candidates. It also gave the starting volume.", "unused_percentage": "Where the design's additive is \"none\", nothing is added, and the percentage beside it has no effect.", "run_times": ["search of arrangements with the learned potential PET-MAD (52 atoms): 145 s on 16 vCPUs (AMD EPYC).", "r²SCAN relaxation of the cell, 2 runs (52 atoms): 2,222 to 2,792 s each on 16 vCPUs (Intel Xeon).", "r²SCAN bands in the DFT code (52 atoms): 211 s on 16 vCPUs (Intel Xeon)."]}